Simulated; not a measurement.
{"reaction": "Ti(nPr)(NMe2)3 → Ti(NMe2)3 + nPr", "what": "Loss of nPr from tris(dimethylamido)(propyl)titanium as a radical, in the gas", "ligands": {"nPr": "propyl", "NMe2": "dimethylamido"}, "about": "Each species is calculated as one uncharged molecule in vacuum, in its lowest form found, whatever its form in a real solid, liquid or vapour. Molecules are chosen to fill series, and some have never been made.", "series": ["Loss of nPr from M(nPr)(NMe2)3 as a radical, in the gas", "Loss of X from Ti(NMe2)3X as a radical, in the gas", "Loss of nPr from Ti(nPr)Z3 as a radical, in the gas"], "method": {"program": "The DFT code, in Gaussian basis sets, with all electrons and scalar relativity (X2C).", "structures": "Shapes, conformers and spins were searched with the learned potential OrbMol-v2. The lowest few of each spin were then relaxed in PBE0-D3(BJ), which also gave the harmonic vibrations. That used x2c-TZVPPall on C and H, and the energies' basis on other atoms.", "energies": "Single points on those structures, each with a search for lower electronic states, in x2c-TZVPPall (quadruple zeta from K on) with added diffuse functions, and with no counterpoise correction. Open shells are unrestricted, and so is a singlet where that lowers it. Each species has the spin that is lowest in ωB97M-V, which is the main method. ωB97M(2) is a double hybrid. Its second-order term can fail badly for a partly filled d shell, above all in the first row.", "CCSD(T)": "On restricted Hartree–Fock orbitals, in x2c-TZVPPall, plus MP2's change on going to x2c-QZVPPall with added diffuse functions. Hf to Hg instead have cc-pwCVTZ-PP and cc-pwCVQZ-PP, with core potentials. The valence is correlated, with any shells just under it, and the rest is frozen. It isn't extrapolated to a complete basis.", "thermal_terms": "An ideal gas at 1 bar, of rigid rotors with PBE0-D3(BJ)'s unscaled harmonic vibrations. The entropy of modes under about 100 cm⁻¹ is damped by Grimme's formula. Only one conformer counts, so entropies and free energies of floppy molecules are rough. All the methods share these terms, and the spin–orbit shift.", "charges_and_bond_orders": "Intrinsic charges and spin populations come from the DFT code's own form of intrinsic atomic orbitals, and bond orders are Wiberg–Mayer indices in similar orbitals.", "spin_orbit_coupling": "Only degenerate radicals' first-order lowering is counted, from their PBE0 orbitals, or for a free atom from the DFT code's built-in PBE atom."}, "check_against_measurements": "On 30 measured transition metals' bond enthalpies (nearly all to F, Cl or methyl, and none of them to Zr or Hf), ωB97M-V is off by a mean of 18 kJ/mol (4.8%), and passes the marks that were set beforehand. Its changes between like molecules are 23% off, and 47 of the 49 clear ones have the right sign. The other methods' mean errors are PBE0-D3(BJ) 3.7%, r²SCAN-D4 6.2%, ωB97M(2) 5.3%, CCSD(T) 3.8% on 25. CCSD(T)'s leaves out 1 case with a free Cu atom or opposed spins, withheld by a rule made after this check showed that such values can be far off.", "check_of_the_search": "Of 139 random reactions that were searched again, with 2.5 times the effort and other random starts, 0 of 263 species and 2 of 32 saddles came out over 4 kJ/mol lower. The largest fall in a barrier was 41 kJ/mol (13%). The reaction enthalpies moved by a mean of 0.1 kJ/mol (0.04%). That leaves out 1 whose repeat hadn't ended.", "products_less_reactants": {"enthalpy_at_298_K_kJ_per_mol": {"ωB97M-V": 247.7, "PBE0-D3(BJ)": 243.9, "r²SCAN-D4": 246.8, "ωB97M(2)": 265.6, "CCSD(T)": 271.7}, "agreement": "The 5 values agree on its sign. They span 28 kJ/mol, or 11% of ωB97M-V's.", "its_parts_kJ_per_mol": {"ωB97M-V electronic energy": 257.9, "spin–orbit shift": 0.0, "PBE0-D3(BJ) zero-point energy": -13.4, "heating to 298 K": 3.2}, "PBE0-D3(BJ)_entropy_at_298_K_J_per_mol_K": 198, "ωB97M-V_Gibbs_energy_at_1_bar_kJ_per_mol": {"298 K": 189, "500 K": 148, "700 K": 108}, "D3(BJ)_dispersion's_part_of_PBE0's_value_kJ_per_mol": 26.7}, "the_broken_bond_in_PBE0-D3(BJ)": {"ligand": "nPr", "distances_Å": {"Ti–C": 2.118}, "bond_order": 0.76, "relaxed_force_constant_N_per_m": 168, "ligand's_intrinsic_charge_e": -0.42, "ligand's_Bader_charge_e": -0.53, "electronic_energy_to_part_the_unrelaxed_fragments_kJ_per_mol": 313, "their_relaxation_afterwards_kJ_per_mol": {"the rest": -20, "the ligand": -38}}, "ceilings_on_the_rate": {"method": "A rough ceiling, as no path was searched: the equilibrium constant, times the rate at which the two products would rejoin if every collision of hard spheres 5 Å across did so, and at most kT/h. A barrier to rejoining, a change of spin or the need to line up makes the real rate lower, perhaps by powers of ten. It's the forward rate alone, in the high-pressure limit, so a small molecule at a reactor's pressure can be far slower, and a surface far faster. The rates aren't checked against measurements, and an error of 10 kJ/mol changes one 8-fold at 300 °C. The methods share their entropies, whose error can be tenfold too, and isn't in the spread.", "200 °C": {"log10_of_the_rate_per_s": {"ωB97M-V": -7.1, "PBE0-D3(BJ)": -6.7, "r²SCAN-D4": -7.0, "ωB97M(2)": -9.1, "CCSD(T)": -9.8}, "spread_across_methods_in_powers_of_ten": 3.1, "in_ωB97M-V": {"set_by": "the products' parting", "ΔH_kJ_per_mol": 247, "log10_of_the_prefactor_of_exp(−ΔH/RT)_per_s": 20.1}}, "300 °C": {"log10_of_the_rate_per_s": {"ωB97M-V": -2.4, "PBE0-D3(BJ)": -2.0, "r²SCAN-D4": -2.3, "ωB97M(2)": -4.0, "CCSD(T)": -4.6}, "spread_across_methods_in_powers_of_ten": 2.5, "in_ωB97M-V": {"set_by": "the products' parting", "ΔH_kJ_per_mol": 246, "log10_of_the_prefactor_of_exp(−ΔH/RT)_per_s": 20.0}}, "400 °C": {"log10_of_the_rate_per_s": {"ωB97M-V": 0.9, "PBE0-D3(BJ)": 1.2, "r²SCAN-D4": 1.0, "ωB97M(2)": -0.5, "CCSD(T)": -0.9}, "spread_across_methods_in_powers_of_ten": 2.2, "in_ωB97M-V": {"set_by": "the products' parting", "ΔH_kJ_per_mol": 245, "log10_of_the_prefactor_of_exp(−ΔH/RT)_per_s": 19.9}}}, "species": [{"species": "Ti(nPr)(NMe2)3", "name": "tris(dimethylamido)(propyl)titanium", "formula": "C9H25N3Ti", "spin": "singlet", "starts_relaxed": {"by the learned potential": 40, "by DFT, until clearly higher": 2}, "in_PBE0-D3(BJ)": {"bonds_to_the_centre": [{"ligand": "nPr", "count": 1, "distances_Å": {"Ti–C": 2.118}, "bond_order": 0.76, "relaxed_force_constant_N_per_m": 168, "ligand's_intrinsic_charge_e": -0.42}, {"ligand": "NMe2", "count": 3, "distances_Å": {"Ti–N": 1.889}, "bond_order": 1.0, "relaxed_force_constant_N_per_m": 314, "ligand's_intrinsic_charge_e": -0.3}], "angles_degrees": {"C–Ti–N": [105, 108], "N–Ti–N": [111, 112]}, "centre's_charge_e": {"intrinsic": 1.31, "Bader": 2.05}, "dipole_moment_D": 1.27, "highest_filled_level_eV": -6.07, "orbital_gap_eV": 5.65, "zero_point_energy_kJ_per_mol": 886.0, "entropy_at_298_K_J_per_mol_K": 606, "strongest_harmonic_infrared_bands_[cm⁻¹,km/mol]": [[988, 236], [992, 152], [1297, 167], [2972, 621], [3007, 202]], "atoms_Å": "Ti 0.000 0.000 0.000; C -0.525 3.338 1.399; C -0.525 3.127 -0.107; C -1.053 1.761 -0.525; H -0.158 4.330 1.669; H -1.537 3.236 1.801; H 0.096 2.595 1.906; H -1.120 3.927 -0.567; H 0.492 3.268 -0.491; H -2.075 1.624 -0.139; H -1.142 1.711 -1.619; C -1.626 -2.540 -0.303; N -0.933 -1.407 -0.848; C -1.038 -1.317 -2.283; H -2.700 -2.512 -0.539; H -1.518 -2.569 0.782; H -1.231 -3.484 -0.704; H -0.623 -2.206 -2.777; H -2.082 -1.211 -2.610; H -0.490 -0.448 -2.662; C 1.017 -0.223 2.849; N -0.041 -0.181 1.880; C -1.353 -0.189 2.477; H 0.981 0.642 3.529; H 0.954 -1.126 3.472; H 1.990 -0.226 2.356; H -2.132 -0.148 1.709; H -1.505 0.675 3.139; H -1.522 -1.099 3.069; C 2.479 -0.615 -1.633; N 1.770 0.148 -0.643; C 2.556 1.222 -0.089; H 2.793 0.011 -2.481; H 3.387 -1.070 -1.213; H 1.852 -1.420 -2.018; H 3.467 0.846 0.398; H 2.864 1.943 -0.858; H 1.987 1.776 0.665"}}, {"species": "Ti(NMe2)3", "name": "tris(dimethylamido)titanium", "formula": "C6H18N3Ti", "spin": "doublet", "⟨S²⟩_in_ωB97M-V": 0.754, "starts_relaxed": {"by the learned potential": 32, "by DFT, until clearly higher": 1}, "in_PBE0-D3(BJ)": {"bonds_to_the_centre": [{"ligand": "NMe2", "count": 3, "distances_Å": {"Ti–N": 1.912}, "bond_order": 0.94, "relaxed_force_constant_N_per_m": 294, "ligand's_intrinsic_charge_e": -0.37}], "angles_degrees": {"N–Ti–N": [120]}, "centre's_charge_e": {"intrinsic": 1.12, "Bader": 1.73}, "centre's_intrinsic_spin_population": 1.11, "dipole_moment_D": 0.0, "highest_filled_level_eV": -4.65, "orbital_gap_eV": 4.0, "zero_point_energy_kJ_per_mol": 640.9, "entropy_at_298_K_J_per_mol_K": 517, "strongest_harmonic_infrared_bands_[cm⁻¹,km/mol]": [[599, 210], [991, 456], [1292, 172], [2966, 762], [3002, 274]], "atoms_Å": "Ti 0.000 0.000 0.000; C 2.470 1.646 0.042; N 1.031 1.610 0.056; C 0.455 2.928 0.118; H 2.889 0.636 0.031; H 2.859 2.181 -0.837; H 2.869 2.151 0.934; H 0.750 3.463 1.033; H -0.637 2.882 0.096; H 0.770 3.545 -0.736; C -2.789 -0.985 0.243; N -1.807 -0.005 0.630; C -2.342 0.972 1.542; H -2.372 -1.697 -0.473; H -3.659 -0.514 -0.237; H -3.162 -1.555 1.107; H -2.731 0.500 2.455; H -1.574 1.685 1.849; H -3.170 1.542 1.092; C 1.922 -1.640 -1.560; N 0.781 -1.607 -0.683; C 0.298 -2.927 -0.370; H 1.687 -2.147 -2.507; H 2.773 -2.170 -1.108; H 2.254 -0.629 -1.811; H -0.545 -2.882 0.324; H -0.036 -3.466 -1.269; H 1.077 -3.539 0.106"}}, {"species": "nPr", "name": "propyl radical", "formula": "C3H7", "smiles": "[CH2]CC", "spin": "doublet", "⟨S²⟩_in_ωB97M-V": 0.753}], "run_times": ["search over shapes, conformers and spins, with the learned potential OrbMol-v2, 3 runs (10 to 38 atoms): 22 to 635 s each on 4 vCPUs (AMD EPYC).", "PBE0-D3(BJ) relaxations and vibrations, in the DFT code, 2 runs (28 to 38 atoms): 239 to 661 s each on 16 vCPUs (AMD EPYC).", "single points in four functionals, with PBE0's charges and bond orders, in the DFT code, 2 runs (28 to 38 atoms): 211 to 316 s each on 16 vCPUs (AMD EPYC).", "PBE0-D3(BJ) relaxations and vibrations, in the DFT code (10 atoms): 15 s on 4 vCPUs (AMD EPYC).", "single points in four functionals, with PBE0's charges and bond orders, in the DFT code (10 atoms): 35 s on 4 vCPUs (AMD EPYC).", "CCSD(T) in a triple-zeta basis, and MP2 in a quadruple-zeta one, in the DFT code, 2 runs (28 to 38 atoms): 86 to 116 s each on one H200.", "CCSD(T) in a triple-zeta basis, and MP2 in a quadruple-zeta one, in the DFT code (10 atoms): 22 s on 8 vCPUs (AMD EPYC).", "PBE0-D3(BJ) single points of the two unrelaxed fragments, in the DFT code (28 atoms): 26 s on 8 vCPUs (AMD EPYC)."]}